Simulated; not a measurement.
{"formula": "Ba2ZnSi2O7", "space_group": "C2/c", "property": "relaxed structure and ground state", "method": {"name": "LDA", "program": "dft", "in_general": "The crystal is relaxed with density functional theory in a plane-wave PAW code, using LDA, the local density approximation, with spin. DFT starts from a learned potential's guess (PET-MAD or PET-OMat) where that lies near the starting structure, and from the starting structure too where the guess goes far. A few collinear magnetic orders are tried wherever a moment survives, and the relaxation keeps the starting symmetry unless such an order lowers it. All this is at 0 K, for perfectly ordered crystals, without zero-point energy, spin–orbit coupling, a Hubbard U or long-range dispersion forces.", "caveats": ["Its PAW files were made for PBE, and in tests two programs' LDA formation energies typically differed by 0.01 eV per atom, and by 0.02 in oxides."]}, "structure": {"cell": {"a": 8.319, "b": 10.534, "c": 8.329, "beta": 111.41}, "sites": [["Ba", "8f", 0.226, 0.0425, 0.4739], ["Zn", "4e", 0, 0.7412, 0.25], ["Si", "8f", 0.1147, 0.2823, 0.137], ["O", "4e", 0, 0.3363, 0.25], ["O", "8f", 0.028, 0.3552, 0.9535], ["O", "8f", 0.109, 0.1304, 0.1328], ["O", "8f", 0.1962, 0.1552, 0.7627]], "relaxed_in": "LDA", "starting_structure": "a measured one from the Crystallography Open Database", "before_relaxation": {"space_group": "C2/c", "cell": {"a": 8.434, "b": 10.722, "c": 8.436, "beta": 111.3}, "sites": [["Ba", "8f", 0.226, 0.0427, 0.4738], ["Zn", "4e", 0, 0.7414, 0.25], ["Si", "8f", 0.114, 0.2821, 0.137], ["O", "4e", 0, 0.3332, 0.25], ["O", "8f", 0.0284, 0.3528, 0.9561], ["O", "8f", 0.1099, 0.1327, 0.1321], ["O", "8f", 0.1998, 0.1569, 0.7656]]}}, "values": {"volume_Å3_per_atom": 14.16, "density_g_per_cm3": 4.97, "formation_energy_eV_per_atom": -3.07, "band_gap_eV": 4.26, "least_direct_gap_eV": 4.34, "magnetic_order": "none"}, "measured": ["Measured at an unlisted temperature: a = 8.434 Å, b = 10.722 Å, c = 8.436 Å and β = 111.30° (Kaiser and Jeitschko, Zeitschrift für Kristallographie - New Crystal Structures 217, 25, 2002; COD 8100589). The relaxed volume is 4.4% smaller. In the measured cell, the relaxed fractional coordinates put every atom within 0.04 Å of its measured place."], "notes_on_the_results": {"notes": ["Relaxed Ba₂ZnSi₂O₇: space group C2/c, 24 atoms in the primitive cell, 14.16 Å³ per atom, 4.97 g/cm³", "Neighbours: Ba has 8 O at 2.64 to 2.88 Å. Zn has 4 O (2 at 1.92 and 2 at 1.93 Å) [ZnO₄ tetrahedron, angles 100 to 116°]. Si has 4 O at 1.60 to 1.67 Å [SiO₄ tetrahedron, angles 103 to 117°]. O1 has 2 Si at 1.67 Å (140° apart) and 2 Ba at 2.88 Å. O2 and O4 have 1 Si at 1.62 to 1.63 Å, 1 Zn at 1.92 to 1.93 Å (Si–O–Zn 116 to 117°) and 2 Ba at 2.68 to 2.80 Å. O3 has 1 Si at 1.60 Å and 3 Ba (1 at 2.64, 1 at 2.76 and 1 at 2.80 Å). The shortest Zn–Si distance is 3.02 Å, Si–Si 3.13 Å, Ba–Si 3.32 Å and Ba–Zn 3.81 Å.", "Formation energy: −3.070 eV per atom, from bcc Ba (space group Im-3m), hcp Zn (space group P6_3/mmc), Si (space group Fd-3m) and O₂ molecules.", "Magnetism: no moments survive from a start with parallel spins.", "Band gap (LDA): 4.26 eV, indirect, from the zone-boundary point k = (0, 1, 0) to Γ. The least direct gap is 4.34 eV, at Γ. Here k is in the reciprocal axes of the conventional cell."]}, "run_times": {"this_calculation": ["The learned potential PET-MAD, first guess at the structure, which DFT may not use (24 atoms): 10 s on 4 vCPUs (Intel Xeon).", "LDA single point (24 atoms, 30 k-points, spin-polarised): 13 s on 4 vCPUs (AMD EPYC).", "LDA single point (24 atoms, 120 k-points): 10 s on 16 vCPUs (Intel Xeon).", "LDA relaxation (24 atoms, 30 k-points, 6 steps): 8 s on 16 vCPUs (Intel Xeon).", "LDA single point with band energies (24 atoms, 30 k-points, bands at 76 k-points): 17 s on 16 vCPUs (AMD EPYC).", "LDA single point with band energies (24 atoms, 30 k-points, bands at 10 k-points): 10 s on 4 vCPUs (AMD EPYC).", "Together these used 12 vCPU-minutes."]}}